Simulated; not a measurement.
{"formula": "BaAuSb", "space_group": "P6_3/mmc", "property": "electron–phonon coupling and superconductivity", "method": {"name": "An attempt at harmonic phonons and their coupling to the electrons by linear response in r²SCAN, without spin–orbit coupling, and then at the isotropic Eliashberg equations, with an assumed μ* of 0.13, the conventional value (arXiv:cond-mat/9604124), which we take at the phonons' root mean square energy", "program": "dft"}, "notes": ["Spin–orbit coupling is left out, which may matter with Au.", "The second relaxation and the linear response have no dispersion forces."], "caution": "Some of these results are doubtful; see the notes after them.", "values": {"electron_phonon_coupling_lambda": null, "superconducting_temperature_K": null}, "structure": {"cell": {"a": 4.779, "c": 9.3}, "sites": [["Ba", "2a", 0, 0, 0], ["Au", "2c", "1/3", "2/3", 0.25], ["Sb", "2d", "1/3", "2/3", 0.75]], "relaxed_in": "r²SCAN+rVV10", "starting_structure": "a measured one from the Crystallography Open Database"}, "ground_state": {"method": "r²SCAN+rVV10", "program": "dft", "energy_above_hull_meV_per_atom": 0, "magnetic_order": "none"}, "notes_on_the_results": {"notes": ["No value is given. It is a semimetal or a poor metal, with a plasma energy of 1.1 eV in r²SCAN, whose few carriers depend too much on the functional and the mesh.", "The run's numbers follow all the same. They may be far off.", "The DFT code relaxed the crystal again in r²SCAN, where its volume is 2.0% larger. Linear response gave its harmonic phonons and their coupling to the electrons, on a mesh that stands for a supercell 14 Å wide. The electrons' smearing of 0.4 eV, with which the phonons were calculated, can hide a weak charge-density wave. For the sums over the Fermi surface, the phonons and their coupling were interpolated onto a much denser mesh.", "Coupling: λ = 0.04, with 0.03 states per eV per atom at r²SCAN's Fermi level. The phonons that couple have a logarithmic mean of 10.0 meV and a root mean square of 12.8 meV, so λ⟨ω²⟩ = 7 meV². That product goes inversely as the mass of the atoms that move, so it weighs light atoms most, and compares the strength of scattering only between crystals of like masses. The highest phonon is 20.0 meV.", "Phonons under 13.5 meV give half of λ. By wavevector, the 2% of the zone that couples most strongly gives half. The three lowest of the 18 branches give 11%. By the atoms that move, Ba gives 0.01, Au gives 0.01 and Sb gives 0.02.", "Transition: the isotropic Eliashberg equations give none down to 0.1 K with an assumed repulsion of μ* = 0.13, or even 0.10.", "The coupling makes the electrons 1 + λ = 1.04 times as heavy, and with that their heat capacity over the temperature is γ = 0.19 mJ/(mol K²) per formula unit. The bands alone give a plasma energy of E = 1.1 eV and a Fermi speed of v = 0.77 × 10⁶ m/s, in the mean over directions. With no isotropic transition, no gap, penetration depth or coherence length is given.", "With an eighth of the points on the mesh for the Fermi surface, λ comes out 8% lower. That is usually mostly the coarser mesh's own error, and no error bar. The full mesh's density of states is within 3% of the converged one. The phonons' own mesh wasn't refined. At q = (0.5, 0, 0) and q = (0.5, 0, 0.5) in the reciprocal axes of the cell that is given, where a distortion would double the primitive cell, the phonons are merely interpolated, so an instability there could be missed.", "The remaining notes are on the crystal's structure and ground state.", "Learned potentials relaxed some other structures of this formula and put them higher, and DFT didn't calculate them, so one may still be lower."], "on_the_method": {"known_error": "In our tests on 39 superconductors it gave 0.3 to 5.5 times the measured transition temperature, and typically 1.3 times, on 20 its λ was typically 1.5 times the value inferred from experiment, and a few metals that hardly superconduct, or don't, got transitions of up to 12 K. Those runs had passed the checks that this one failed."}}, "run_times": {"this_property": ["r²SCAN single point, 2 runs (6 atoms): 4 s (75 k-points) and 41 s (726 k-points) on 4 vCPUs.", "r²SCAN relaxation, 2 runs (6 atoms): 12 s (144 k-points, 4 steps) and 12 s (256 k-points, 3 steps) on 4 vCPUs (AMD EPYC).", "r²SCAN DFPT electron–phonon coupling with its ground state, Boltzmann resistivity and Eliashberg equations (6 atoms, 144 k-points, 18-point q-mesh, 3,888-point fine k- and q-mesh): 27 min on 32 vCPUs (AMD EPYC).", "Together these used 14 vCPU-hours."]}}